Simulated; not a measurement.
{"formula": "Sr3Ni2Zn2P4", "space_group": "P-3m1", "property": "magnetic moments under pressure", "method": {"name": "r²SCAN, from cells of slightly less and more volume with the shape and atoms relaxed, at 0 K", "program": "dft", "known_error": "In our tests of r²SCAN on three strongly magnetic metals, the net moment's fall with pressure was within 12% of the measured one in two of them, but three times too small in YFe₂, and in 29 crystals whose d ln m/d ln V was 1 or more, another meta-GGA found no magnetic order in half, and typically differed by a factor of two in the rest."}, "caution": "The crystal's structure or ground state is in some doubt; see the notes after the results.", "values": {"log_moment_slope_with_log_volume": null, "hydrostatic_bulk_modulus_GPa": 77.3}, "structure": {"cell": {"a": 3.979, "c": 16.094}, "sites": [["Sr", "1a", 0, 0, 0], ["Sr", "2c", 0, 0, 0.2761], ["Ni", "2d", "1/3", "2/3", 0.138], ["Zn", "2d", "1/3", "2/3", 0.557], ["P", "2d", "1/3", "2/3", 0.3999], ["P", "2d", "1/3", "2/3", 0.8614]], "relaxed_in": "r²SCAN", "starting_structure": "a calculated one from the Alexandria database"}, "ground_state": {"method": "r²SCAN", "program": "dft", "energy_above_hull_meV_per_atom": 52, "magnetic_order": "ferromagnetic", "kind_of_order_is_decided_in_this_method": false}, "notes_on_the_results": {"notes": ["With 2% less and more volume (steps of 0.02 in ln V), and the shape and atoms relaxed, in the same magnetic order, the pressure changes by +1.61 and −1.48 GPa, which is a bulk modulus of 77.3 GPa. Each 1% of volume changes a by 0.30% and c by 0.41%.", "The moments are too weak for a slope, at 0.038 μB per atom. From the squeezed cell to the stretched one, the integral of the spin density's size is 0.037, 0.038 and 0.039 μB per atom.", "The remaining notes are on the crystal's structure and ground state.", "The magnetic order is undecided, since the lowest states are too close to rank with confidence. DFT often gives a metal weak moments that the real one lacks, so this one's may not be real."]}, "run_times": {"this_property": ["r²SCAN relaxation in a fixed cell, 5 runs (11 atoms, 441 k-points, spin-polarised): from 11 s (2 steps) to 26 s (4 steps) on 16 vCPUs, summing to 1.7 min."]}}